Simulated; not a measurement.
{"material": "amorphous Y₀.₆Zn₀.₄O₁.₃ on InAs", "family": "amorphous insulators on silicon, germanium and other cubic channels", "design": {"channel": "InAs", "host": "Y", "guest": "Zn", "share": 0.4, "nitrogen": 0}, "what": "one cell of amorphous Y₀.₆Zn₀.₄O₁.₃", "formula": "Y28Zn19O61", "method": "Quenched from the melt with the learned potential PET-MAD, which also gave the vibrations, and relaxed with its cell in r²SCAN (our DFT code). The gap with vibrations is from one snapshot, so its difference from the gap at rest is noisy. A gap is at Γ. It passes over one filled level for every 20 anions, and up to as many empty ones that are spread over fewer than ten atoms. The optical permittivity is from r²SCAN in VASP.", "check_against_measurements": {"summary": "This method failed its check, against internal photoemission from one group on 12 channels and photoemission from seven groups on silicon. Between channels, a change in the insulator's conduction edge over the channel's valence edge was 0.68 eV off (root mean square), where 0.5 was allowed and predicting no change gives 0.70. A change of insulator was 0.69 eV off for electrons, against 0.64, and 0.87 for holes, against 0.92. Without silica, both were about twice as far off as predicting no change. Against internal photoemission, the conduction edges of insulators other than silica lay 0.5 eV too low on silicon, on average, and 0.5 eV too high on germanium. Barriers for holes were 0.7 eV too high on average, and Al₂O₃'s and HfO₂'s on silicon 0.9 to 2.3 eV too high. Nine of the alloy channels weren't compared, SiGe among them. The channel's gap, which the barrier for electrons subtracts, is unchecked, as are the density, the permittivity and the bonds.", "properties": {}}, "caveats": ["By our own rule, a cell is partly crystallised if its cations' strongest Bragg peak is over half a perfect crystal's. Glassy ones have 0.15 to 0.4 of it, and some lie between.", "The hybrid's gaps of these glasses can miss those of real films by about 2 eV either way. Silica's is 9.9 eV against a measured 8.9 (Afanas'ev and Stesmans, 2000)."], "quench_ps": 14.7, "partly_crystallised": false, "density_g_cm3": 5.183, "optical_permittivity_zz": 3.882, "gap_ev": {"r2scan": 3.12, "hse06": 4.226, "dielectric_dependent_pbe0": 5.028, "dielectric_dependent_pbe0_with_vibrations": 4.655}, "cations": {"Y": {"anions_around": 6.0, "median_bond_angstrom": 2.295}, "Zn": {"anions_around": 4.105, "median_bond_angstrom": 1.985}}, "largest_force_left_ev_angstrom": 0.026, "structure_from_learned_potential": {"lattice_angstrom": [[11.465, 0.0, 0.0], [0.0, 11.465, 0.0], [0.0, 0.0, 11.465]], "sites_fractional": [["O", 0.2717, 0.01, 0.4774], ["O", 0.8748, 0.6165, 0.7461], ["Y", 0.0827, 0.5926, 0.2802], ["O", 0.8944, 0.4976, 0.3285], ["O", 0.3564, 0.4675, 0.3288], ["Zn", 0.8789, 0.5938, 0.5678], ["O", 0.3514, 0.1947, 0.221], ["Zn", 0.5982, 0.4526, 0.0637], ["O", 0.804, 0.0821, 0.1582], ["Y", 0.4133, 0.0687, 0.3621], ["O", 0.901, 0.077, 0.9182], ["Y", 0.2459, 0.2156, 0.8442], ["O", 0.3959, 0.3323, 0.7585], ["Zn", 0.3379, 0.0167, 0.636], ["O", 0.5907, 0.059, 0.9408], ["Zn", 0.2616, 0.4425, 0.7122], ["O", 0.6702, 0.3717, 0.19], ["Zn", 0.9808, 0.8576, 0.571], ["Zn", 0.5833, 0.6627, 0.9093], ["O", 0.6576, 0.8201, 0.8846], ["O", 0.9396, 0.3839, 0.8502], ["O", 0.2174, 0.4095, 0.8878], ["Zn", 0.3627, 0.6344, 0.3702], ["Y", 0.1713, 0.2197, 0.1967], ["Y", 0.171, 0.899, 0.3249], ["Y", 0.5546, 0.2226, 0.8395], ["O", 0.7216, 0.1297, 0.577], ["O", 0.2157, 0.6522, 0.1421], ["Zn", 0.9986, 0.3606, 0.3554], ["O", 0.0752, 0.0519, 0.209], ["Y", 0.846, 0.0977, 0.7259], ["Y", 0.7434, 0.4402, 0.7836], ["Zn", 0.0449, 0.0619, 0.0208], ["Y", 0.258, 0.3729, 0.4623], ["Y", 0.5103, 0.9276, 0.8142], ["O", 0.1225, 0.2378, 0.3936], ["O", 0.1143, 0.5344, 0.6988], ["O", 0.7473, 0.6777, 0.267], ["O", 0.4718, 0.1002, 0.7014], ["Y", 0.4974, 0.3327, 0.278], ["O", 0.3393, 0.9383, 0.2186], ["O", 0.4493, 0.6791, 0.219], ["Y", 0.2032, 0.8711, 0.822], ["Y", 0.0127, 0.3765, 0.6767], ["O", 0.5981, 0.8598, 0.6529], ["O", 0.6197, 0.4341, 0.4197], ["O", 0.7486, 0.2386, 0.8163], ["Y", 0.6917, 0.9588, 0.5241], ["Y", 0.5791, 0.7722, 0.3118], ["O", 0.0973, 0.7936, 0.6738], ["Y", 0.4396, 0.065, 0.079], ["O", 0.5627, 0.1295, 0.2456], ["O", 0.6912, 0.5929, 0.0292], ["Y", 0.0365, 0.7627, 0.0524], ["O", 0.2198, 0.7202, 0.3881], ["O", 0.3946, 0.2001, 0.9574], ["O", 0.8467, 0.4263, 0.5983], ["O", 0.7844, 0.922, 0.3574], ["Zn", 0.0304, 0.6553, 0.788], ["Y", 0.8225, 0.5052, 0.1516], ["O", 0.9691, 0.7059, 0.4796], ["Zn", 0.7262, 0.7439, 0.0983], ["O", 0.5299, 0.9271, 0.4235], ["O", 0.3602, 0.856, 0.6934], ["Zn", 0.4692, 0.2595, 0.6149], ["O", 0.4249, 0.6436, 0.953], ["Y", 0.1231, 0.1203, 0.5554], ["Y", 0.0621, 0.4185, 0.007], ["O", 0.5897, 0.3994, 0.9066], ["Zn", 0.4586, 0.8187, 0.5628], ["Zn", 0.8698, 0.2473, 0.9386], ["O", 0.6206, 0.8789, 0.1461], ["O", 0.3764, 0.9167, 0.9509], ["Y", 0.9234, 0.0638, 0.3175], ["O", 0.1138, 0.4026, 0.2019], ["Y", 0.1639, 0.6505, 0.5583], ["Y", 0.5442, 0.536, 0.5779], ["O", 0.1901, 0.2939, 0.6384], ["Y", 0.4003, 0.4563, 0.9205], ["O", 0.1223, 0.9227, 0.9871], ["Y", 0.7407, 0.3022, 0.5038], ["O", 0.8387, 0.9108, 0.6518], ["O", 0.6171, 0.5942, 0.7523], ["O", 0.9653, 0.193, 0.6308], ["O", 0.9827, 0.577, 0.0921], ["Y", 0.354, 0.7735, 0.0813], ["O", 0.4234, 0.2481, 0.4554], ["O", 0.4869, 0.6876, 0.4671], ["Zn", 0.7395, 0.5522, 0.3902], ["O", 0.1355, 0.7068, 0.8996], ["O", 0.1979, 0.057, 0.7335], ["O", 0.4349, 0.4239, 0.1059], ["O", 0.8872, 0.3353, 0.08], ["Zn", 0.7837, 0.2475, 0.1899], ["O", 0.6116, 0.357, 0.649], ["O", 0.0296, 0.9755, 0.454], ["Y", 0.756, 0.9725, 0.0017], ["O", 0.0262, 0.7861, 0.2507], ["O", 0.1081, 0.4904, 0.45], ["Y", 0.7379, 0.7477, 0.7206], ["O", 0.3376, 0.5211, 0.5801], ["O", 0.8589, 0.8212, 0.0376], ["O", 0.7171, 0.6489, 0.5328], ["Zn", 0.3332, 0.536, 0.1714], ["O", 0.8606, 0.2427, 0.3524], ["Zn", 0.8809, 0.7732, 0.3392], ["Zn", 0.6745, 0.0086, 0.246], ["O", 0.1212, 0.2167, 0.0035]]}, "structure_after_r2scan": {"lattice_angstrom": [[11.65, -0.112, 0.057], [-0.112, 11.275, -0.171], [0.057, -0.171, 11.486]], "sites_fractional": [["O", 0.272, 0.0074, 0.4762], ["O", 0.8731, 0.6176, 0.7442], ["Y", 0.0836, 0.5942, 0.2796], ["O", 0.8944, 0.4993, 0.3281], ["O", 0.3571, 0.4662, 0.3311], ["Zn", 0.8808, 0.5903, 0.5649], ["O", 0.3491, 0.1944, 0.2208], ["Zn", 0.6023, 0.4494, 0.0641], ["O", 0.8007, 0.0801, 0.1638], ["Y", 0.4121, 0.0659, 0.3592], ["O", 0.8925, 0.0803, 0.919], ["Y", 0.2459, 0.2177, 0.8423], ["O", 0.3967, 0.3346, 0.7564], ["Zn", 0.3385, 0.0119, 0.6344], ["O", 0.5863, 0.06, 0.9406], ["Zn", 0.2615, 0.4497, 0.7165], ["O", 0.6726, 0.3711, 0.1891], ["Zn", 0.9806, 0.8584, 0.5711], ["Zn", 0.5896, 0.6609, 0.9115], ["O", 0.6568, 0.8232, 0.883], ["O", 0.9418, 0.3893, 0.8545], ["O", 0.2201, 0.4145, 0.8879], ["Zn", 0.3624, 0.6383, 0.3722], ["Y", 0.1705, 0.2198, 0.1965], ["Y", 0.1699, 0.8998, 0.3259], ["Y", 0.5551, 0.221, 0.835], ["O", 0.7301, 0.1283, 0.5738], ["O", 0.2193, 0.6457, 0.1416], ["Zn", 0.9996, 0.3628, 0.3605], ["O", 0.07, 0.0524, 0.2056], ["Y", 0.8451, 0.0961, 0.7263], ["Y", 0.7424, 0.4427, 0.7825], ["Zn", 0.0348, 0.0693, 0.0165], ["Y", 0.2576, 0.3734, 0.4639], ["Y", 0.5067, 0.9215, 0.8152], ["O", 0.1229, 0.235, 0.3943], ["O", 0.1144, 0.538, 0.6989], ["O", 0.7481, 0.6746, 0.2649], ["O", 0.4742, 0.0957, 0.6982], ["Y", 0.4983, 0.3335, 0.2781], ["O", 0.3339, 0.9375, 0.2168], ["O", 0.4471, 0.6791, 0.2202], ["Y", 0.2022, 0.8717, 0.8239], ["Y", 0.0127, 0.3765, 0.6804], ["O", 0.5974, 0.8568, 0.6531], ["O", 0.6187, 0.432, 0.4193], ["O", 0.7472, 0.2417, 0.8151], ["Y", 0.6921, 0.9543, 0.5239], ["Y", 0.5821, 0.7677, 0.3091], ["O", 0.0923, 0.7967, 0.6764], ["Y", 0.4338, 0.0712, 0.0755], ["O", 0.5582, 0.1295, 0.2431], ["O", 0.6988, 0.5895, 0.025], ["Y", 0.0312, 0.7704, 0.0524], ["O", 0.2197, 0.7214, 0.389], ["O", 0.3937, 0.2046, 0.9526], ["O", 0.8502, 0.4206, 0.5986], ["O", 0.7831, 0.9185, 0.3568], ["Zn", 0.0262, 0.6581, 0.7884], ["Y", 0.8252, 0.5063, 0.1513], ["O", 0.9699, 0.7047, 0.4775], ["Zn", 0.7304, 0.7436, 0.0989], ["O", 0.5321, 0.9279, 0.4196], ["O", 0.3582, 0.8496, 0.6912], ["Zn", 0.4658, 0.2579, 0.6142], ["O", 0.432, 0.6441, 0.9521], ["Y", 0.1269, 0.1194, 0.5569], ["Y", 0.0661, 0.4221, 0.0086], ["O", 0.5889, 0.401, 0.9044], ["Zn", 0.4601, 0.817, 0.5619], ["Zn", 0.8644, 0.254, 0.9376], ["O", 0.6223, 0.8739, 0.1465], ["O", 0.3717, 0.9157, 0.9517], ["Y", 0.9234, 0.0613, 0.318], ["O", 0.1137, 0.4037, 0.2032], ["Y", 0.1635, 0.6536, 0.5599], ["Y", 0.5421, 0.5338, 0.579], ["O", 0.1903, 0.2972, 0.6388], ["Y", 0.4036, 0.4529, 0.9241], ["O", 0.1134, 0.9308, 0.9792], ["Y", 0.7375, 0.3019, 0.5015], ["O", 0.8369, 0.9093, 0.6488], ["O", 0.6181, 0.593, 0.7507], ["O", 0.9755, 0.1856, 0.6445], ["O", 0.9848, 0.5802, 0.0957], ["Y", 0.3553, 0.7698, 0.0829], ["O", 0.4209, 0.2494, 0.4552], ["O", 0.4927, 0.6835, 0.465], ["Zn", 0.7401, 0.5506, 0.3893], ["O", 0.1316, 0.7064, 0.9023], ["O", 0.2031, 0.056, 0.7315], ["O", 0.441, 0.4233, 0.1082], ["O", 0.8919, 0.3339, 0.0835], ["Zn", 0.7881, 0.2491, 0.1936], ["O", 0.6122, 0.3554, 0.6474], ["O", 0.0292, 0.9755, 0.4536], ["Y", 0.7491, 0.9742, 0.0027], ["O", 0.0255, 0.7875, 0.2512], ["O", 0.1076, 0.4904, 0.4493], ["Y", 0.738, 0.7476, 0.7182], ["O", 0.3362, 0.5256, 0.5821], ["O", 0.8577, 0.826, 0.0352], ["O", 0.7211, 0.6469, 0.5345], ["Zn", 0.3331, 0.5304, 0.1758], ["O", 0.8633, 0.2437, 0.3549], ["Zn", 0.8813, 0.7697, 0.3417], ["Zn", 0.6707, 0.0099, 0.2493], ["O", 0.1236, 0.2202, 0.0025]]}, "run_times": ["r²SCAN and HSE06 on the channel's crystal in our DFT code (8 atoms): 52 s on 16 vCPUs (AMD EPYC).", "melt, quench and vibrations of the glass with PET-MAD, 6 runs (108 atoms): 1,004 to 2,085 s each on 4 vCPUs (AMD EPYC, Intel Xeon).", "r²SCAN relaxation of the glass in our DFT code, 6 runs (108 atoms): 96 to 757 s each on 16 vCPUs (AMD EPYC, Intel Xeon).", "levels of the glass in our DFT code, once with HSE06 and twice with dielectric-dependent PBE0, 6 runs (108 atoms): 250 to 491 s each on 16 vCPUs (AMD EPYC, Intel Xeon).", "melt and quench of the insulator on the channel with PET-MAD, 10 runs (261 atoms): 808 to 1,830 s each on 16 vCPUs (AMD EPYC, Intel Xeon).", "r²SCAN relaxation of the stack in our DFT code, 10 runs (261 atoms): 241 to 1,150 s each on 16 vCPUs (AMD EPYC, Intel Xeon)."]}